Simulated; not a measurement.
{"step": "Ni(EtCp)2* → Ni(EtCp)* + (EtCp)*", "covered_by": "(EtCp)*, 2 in the cell, or 1.3 a nm²", "abbreviations": {"EtCp": "ethylcyclopentadienyl, C7H9"}, "face": "NiSi(111)", "about": "Part of a network of reactions for the thermal atomic layer deposition of NiSi on itself. The slab was cut from the crystal at rev-vdW-DF2's lattice (a = 5.156, b = 3.364, c = 5.600 Å), and is 8.2 Å thick, with its lowest 57% of atoms held and Ni and Si outermost. In rev-vdW-DF2 it had the lowest surface energy, by only 1 to 3%, of 39 endings of 9 low-index faces that aren't polar, each in its smallest cell, at chemical potentials midway between those of the film's equilibria with its two neighbouring solids. In rev-vdW-DF2's tests of this slab with Cl, CO and an adatom, a finer k-mesh than the energies' moved an energy of adsorption by up to 0.01 eV (0.8%), a wider cell (where the site was the same) by 0.009 eV (0.7%), and more held layers by 0.03 eV (2.3%), where the percentages are of those energies' mean size.", "method": "Plane-wave PAW DFT in our DFT code. rev-vdW-DF2 made the structures and vibrations, from starts that learned potentials proposed, and r²SCAN+rVV10, optB88-vdW and RPBE are single points on those structures. optB88-vdW is close kin to rev-vdW-DF2, so their agreement shows little. RPBE has no dispersion, so it binds large fragments too weakly, to the slab and to each other. A star marks what is adsorbed. Energies are electronic, with no zero-point energy unless they say so. PET-MAD ran with D3 dispersion. The slab is Ni56Si64, with its lowest 68 atoms held, in a cell of 1.54 nm² by 27.5 Å, with a dipole correction. Its k-mesh is 2×2 shifted for structures and 3×3 shifted for energies, which are extrapolated from a Gaussian smearing of 0.2 eV. Each energy had a search for lower electronic states. rev-vdW-DF2's also tested for a magnet, and the other methods have spin only where it found one. In a bond or a structure the slab's atoms are marked (s) and the layer's (l), and z is from the slab's highest atom under the layer alone. Atoms count as bonded within 1.22 times the sum of their covalent radii plus 0.1 Å, and hollows of different stacking aren't told apart. Wavenumbers are with the slab held still, so by the reduced mass the stretch of a bond to one of its atoms is too low, by up to about half where that atom is much the lighter. The layer is held still too, so the stretch of a heavy atom's bond to one of its light atoms can be several times too low. The layer's copies are spectators, and whatever the equation names is added to them. Every structure has that same count, which stay whole on the slab but are arranged anew, and its energy is taken against the layer alone, as its own search arranged it, which needn't be the lowest way. What is added can squeeze the spectators into the rest of a small cell, which can cost more than on a wide face at this coverage. Only a metal atom that is added, bare or in a complex, may bond to spectators, and not if one of its ligands is their like. Any other bond to one counts as another species, and so as another step. Whether such a layer would form, or last at a process's temperature, isn't tested here. Each reactant and product is at its lowest found, in a cell of its own with the whole layer. But Ni(EtCp)2* was sought by landing the free molecule, so a lower form may lie behind a barrier. A path may pass through such a form, and the values still count from the given one.", "the_layer_alone_in_rev-vdW-DF2": {"copies_by_their_bonds": {"C to 1 Si (×3)": 2}}, "search": "The learned potential PET-MAD began 32 scans, tried tops in 112 further arrangements of the spectators, and refined the lowest. DFT tried 3 of its lowest paths, and a lower one may exist. Moves between sites, of the spectators too, are taken to be faster than the step.", "known_errors": ["Against 15 barriers of small molecules on Ru, Rh, Ir and NiAl, derived from measurements (three are those of functionals that match molecular beams, one of them RPBE), the mean absolute error was 0.41 eV (46% of the mean size) in rev-vdW-DF2, 0.50 (55%) in r²SCAN+rVV10, 0.35 (39%) in optB88-vdW and 0.16 (18%) in RPBE. On average rev-vdW-DF2 put the 7 from the gas 0.56 eV (77%) too low, the 5 splittings on the surface 0.29 eV (31%) too low and the 3 recombinations 0.28 eV (22%) too high. In rev-vdW-DF2, 29 differences between them of over 0.2 eV (0.87 on average) were 58% off, and 86% had the right sign. So rev-vdW-DF2 missed our pass mark (0.2 eV and 25%, with differences under 50% off and 85% right in sign). RPBE met it. Trends between faces are barely tested. No measured case had a halogen, a precursor or a large ligand, or was on Mo or a silicide.", "In all 26 whole reactions that were checked against tabulated enthalpies (of metal halides, carbonyls and RuO₄), all four methods put the way from the gaseous precursor to the film too far uphill, by a mean 1.6 to 1.9 eV a molecule (47% to 57% of the mean size). Their spread doesn't show this error, and how it's shared among the steps is unknown.", "That check is of clean faces. Among spectators only two values were checked, water's binding among O on Ru and CO's barrier to burning among O on Rh (with 0.44 of a layer, against the measured 0.5), and the mean absolute error was 0.18 eV (20% of the mean size) in rev-vdW-DF2, 0.33 (37%) in r²SCAN+rVV10, 0.18 (21%) in optB88-vdW and 0.27 (30%) in RPBE. These are too few for a pass.", "A lower arrangement may exist. A fragment that is no step's reactant has seldom had such a start.", "Of 161 random states and tops on covered faces, a search twice as long from another seed found one lower by over 0.1 eV for 29 (18%), by 1.12 eV at most, and only a higher one for 25. It found one for 1 of the 2 that had none.", "In 14 random cases with no spin in the narrower cells, VASP's r²SCAN+rVV10 gave the saddles' heights over their two ends within 0.008 eV of this program's on average (1.0% of their mean size), and 0.04 eV at worst."], "outcome": "The top is a saddle that was converged on DFT's forces, with a negative curvature along its mode. DFT relaxations from its two sides gave the structures before and after it. Those could stop at 0.05 eV/Å, so either may be a shelf and no true minimum. It's the highest point of a path of several stages, not all of which DFT followed.", "top_above_the_reactants_eV": {"covered": {"rev-vdW-DF2": 1.38, "r²SCAN+rVV10": 1.13, "optB88-vdW": 1.35, "RPBE": 1.53, "range": "0.40 eV, 30% of their mean size (0.25 eV without RPBE)"}}, "top_above_the_free_molecule_eV": {"covered": {"rev-vdW-DF2": -0.69, "r²SCAN+rVV10": -0.75, "optB88-vdW": -0.93, "RPBE": 1.31, "range": "2.24 eV, 243% of their mean size (0.24 eV without RPBE)", "signs": "differ, but only by RPBE's"}}, "top_above_the_products_eV": {"covered": {"rev-vdW-DF2": 3.77, "r²SCAN+rVV10": 3.8, "optB88-vdW": 3.7, "RPBE": 3.27, "range": "0.53 eV, 15% of their mean size (0.10 eV without RPBE)"}}, "reaction_energy_eV": {"covered": {"rev-vdW-DF2": -2.39, "r²SCAN+rVV10": -2.67, "optB88-vdW": -2.36, "RPBE": -1.73, "range": "0.94 eV, 41% of their mean size (0.31 eV without RPBE)", "signs": "agree"}, "clean": {"rev-vdW-DF2": -2.84, "r²SCAN+rVV10": -3.13, "optB88-vdW": -2.74, "RPBE": -2.06}}, "rates": {"about": "By transition-state theory, at kT/h over the highest in free energy of the top and the two sides, with no tunnelling, diffusion or count of equivalent paths. Where two fragments meet, a constant is per site, and is to be multiplied by both coverages. The adsorbate's atoms vibrate harmonically on a rigid slab, with imaginary modes and those under 50 cm⁻¹ raised to that, which understates the entropy of what is loosely bound. They leave out the layer's own vibrations and the entropy of its arrangements.", "°C": [200, 300, 400], "forward": {"rev-vdW-DF2_zero_point_change_to_the_top_eV": -0.08, "rev-vdW-DF2_prefactor_over_the_top_at_300_°C_per_s": "5.7e+12", "log10_rate_constant_per_s": {"rev-vdW-DF2": [-1.1, 1.3, 3.1], "r²SCAN+rVV10": [1.5, 3.5, 4.9], "optB88-vdW": [-0.7, 1.7, 3.3], "RPBE": [-2.7, 0.0, 1.9], "range": [4.2, 3.5, 3.0], "range_without_RPBE": [2.6, 2.2, 1.8]}}, "backward": {"rev-vdW-DF2_zero_point_change_to_the_top_eV": -0.09, "rev-vdW-DF2_prefactor_over_the_top_at_300_°C_per_s": "2.0e+13", "log10_rate_constant_per_s": {"rev-vdW-DF2": [-26.0, -19.1, -14.2], "r²SCAN+rVV10": [-26.4, -19.4, -14.5], "optB88-vdW": [-25.3, -18.5, -13.7], "RPBE": [-20.6, -14.7, -10.5], "range": [5.8, 4.7, 4.0], "range_without_RPBE": [1.1, 0.9, 0.8]}}, "from_the_gas": {"about": "Of an ideal gas that is trapped at every collision, and then either leaves or takes this step, on 15 sites a nm². It assumes a free way to where the path begins, which may be a ready hole in the layer, so the real chance may be orders of magnitude lower.", "collisions_per_site_and_s_at_10_Pa": [5200.0, 4700.0, 4300.0], "log10_chance_per_collision_if_the_way_in_is_free": {"rev-vdW-DF2": [-0.7, -1.8, -2.7], "r²SCAN+rVV10": [-0.2, -1.3, -2.2], "optB88-vdW": [0.0, -0.2, -0.9], "RPBE": [-21.8, -19.4, -17.6], "range": [21.8, 19.2, 16.7], "range_without_RPBE": [0.7, 1.6, 1.8]}}}, "in_rev-vdW-DF2": {"apart": {"Ni(EtCp)2*": "C to 1 Si (×2)", "Ni(EtCp)*": "Ni to 1 Ni and 3 Si", "(EtCp)*": "C to 1 Si (×3)"}, "along_the_path": {"before": {"eV_against_the_top_on_the_structures_mesh": -1.39, "parting_Ni1–C25_Å": 2.0, "bonded": "C to 1 Si (×3)"}, "top": {"eV_against_the_top_on_the_structures_mesh": 0.0, "parting_Ni1–C25_Å": 2.24, "bonded": "C to 1 Si (×3)"}, "after": {"eV_against_the_top_on_the_structures_mesh": -2.37, "parting_Ni1–C25_Å": 4.79, "bonded": "Ni to 2 Ni and 1 Si; C to 1 Si (×3)"}}, "at_the_top": {"bonds_to_the_slab_Å": {"C28–Si(s)": [2.02], "C30–Si(s)": [1.95], "C32–Si(s)": [1.95]}, "own_bonds_Å": {"C2–C6": 1.53, "Ni1–C9": 2.12, "C6–C9": 1.5, "Ni1–C10": 2.11, "C9–C10": 1.43, "Ni1–C12": 2.18, "C10–C12": 1.44, "Ni1–C14": 2.18, "C12–C14": 1.42, "Ni1–C16": 2.12, "C9–C16": 1.44, "C14–C16": 1.43, "C18–C22": 1.53, "Ni1–C25": 2.24, "C22–C25": 1.52, "C25–C26": 1.37, "C26–C28": 1.48, "C28–C30": 1.55, "Ni1–C32": 2.21, "C25–C32": 1.53, "C30–C32": 1.56, "Ni1–H33": 1.7, "C32–H33": 1.16}, "bader_charge_e": -1.55, "bader_charges_e": {"Ni1": 0.59, "C2": 0.03, "C6": 0.08, "C9": -0.09, "C10": -0.14, "C12": -0.11, "C14": -0.11, "C16": -0.13, "C18": 0.03, "C22": 0.01, "C25": -0.12, "C26": -0.05, "C28": -0.51, "C30": -0.57, "C32": -0.63}, "work_function_eV": {"the_layer_alone": 3.91, "with_it": 3.78}, "moment_of_the_cell_μB": 1.24, "wavenumbers_cm-1": "59i 39 41 60 70 82 89 104 135 144 156 176 192 209 213 224 234 252 292 300 345 353 409 425 483 557 577 582 618 642 659 727 748 752 761 771 782 795 808 816 838 855 889 898 921 955 964 984 998 1004 1025 1031 1039 1047 1051 1054 1059 1106 1160 1191 1208 1209 1216 1233 1249 1291 1305 1323 1354 1360 1366 1380 1408 1422 1429 1438 1441 1448 1451 1461 1488 2360 2829 2833 2909 2911 2937 2950 2960 2985 3003 3008 3010 3020 3078 3113 3126 3133 3162", "to_the_nearest_spectators_Å": ["H21–H(l) 2.05", "H23–H(l) 2.72"], "structure_Å": "Ni1 0.00 0.00 3.54; C2 -2.36 0.65 6.10; H3 -2.70 0.50 5.06; H4 -2.12 -0.34 6.51; H5 -3.20 1.07 6.69; C6 -1.15 1.58 6.14; H7 -0.85 1.74 7.19; H8 -1.43 2.57 5.76; C9 0.03 1.07 5.37; C10 0.66 -0.21 5.54; H11 0.35 -0.98 6.23; C12 1.83 -0.26 4.70; H13 2.50 -1.11 4.61; C14 1.91 0.95 3.98; H15 2.66 1.21 3.23; C16 0.80 1.77 4.38; H17 0.60 2.77 4.00; C18 -0.75 -3.27 4.17; H19 -0.90 -2.63 5.05; H20 0.06 -3.98 4.39; H21 -1.67 -3.85 4.02; C22 -0.39 -2.43 2.94; H23 -0.23 -3.08 2.06; H24 0.60 -1.96 3.09; C25 -1.45 -1.40 2.55; C26 -2.79 -1.68 2.52; H27 -3.24 -2.59 2.93; C28 -3.56 -0.72 1.69; H29 -4.55 -0.43 2.07; C30 -2.59 0.47 1.51; H31 -2.75 1.23 2.30; C32 -1.18 -0.17 1.69; H33 -0.42 0.64 2.02; Si(s) -3.76 -1.56 -0.13; Si(s) -2.98 1.27 -0.22; Si(s) -0.46 -0.65 -0.06; H(l) -1.84 -4.84 2.24; H(l) 2.42 -3.68 1.99"}}, "notes": ["Some of the clean face's values are from a cell of another width.", "The clean face's top is no saddle."], "doubts": ["The barrier to getting through the layer from the gas has no estimate here, and may be what limits this step."], "run_times": ["a search for a fragment's layers with the learned potential PET-MAD (200 atoms): 2,948 s on 16 vCPUs (AMD EPYC).", "anneals by molecular dynamics, and relaxations with a learned potential, and not DFT (152 atoms): 121 s on one shared H100.", "relaxations with a learned potential, and not DFT (152 atoms): 3 s on one shared H100.", "rev-vdW-DF2 relaxation of a slab in our DFT code, 4 runs (152 atoms): 371 to 459 s each on 16 vCPUs (AMD EPYC).", "rev-vdW-DF2 single point on a slab in our DFT code, with a search for lower electronic states, 2 runs (152 atoms): 100 to 844 s each on 16 vCPUs (AMD EPYC, Intel Xeon).", "a search for a fragment's poses with the learned potential PET-MAD (153 atoms): 2,976 s on 16 vCPUs (AMD EPYC).", "a search for a step's saddles with the learned potential PET-MAD, 2 runs (153 to 185 atoms): 5,353 to 8,192 s each on 16 vCPUs (AMD EPYC, Intel Xeon).", "a search for a fragment's poses among spectators with the learned potential PET-MAD (185 atoms): 859 s on 16 vCPUs (AMD EPYC).", "rev-vdW-DF2 search for a saddle and its ends in our DFT code, with the learned potential PET-MAD choosing the steps (185 atoms): 7,282 s on 16 vCPUs (AMD EPYC).", "r²SCAN+rVV10 single point on a slab in our DFT code, with a search for lower electronic states (152 atoms): 411 s on 16 vCPUs (AMD EPYC).", "optB88-vdW single point on a slab in our DFT code, with a search for lower electronic states (152 atoms): 143 s on 16 vCPUs (AMD EPYC).", "RPBE single point on a slab in our DFT code, with a search for lower electronic states (152 atoms): 148 s on 16 vCPUs (AMD EPYC).", "rev-vdW-DF2 single point on a slab in our DFT code, with a search for lower electronic states (185 atoms): 402 s on 32 vCPUs (Intel Xeon).", "r²SCAN+rVV10 single point on a slab in our DFT code, with a search for lower electronic states (185 atoms): 375 s on 32 vCPUs (AMD EPYC).", "optB88-vdW single point on a slab in our DFT code, with a search for lower electronic states (185 atoms): 657 s on 32 vCPUs (Intel Xeon).", "RPBE single point on a slab in our DFT code, with a search for lower electronic states (185 atoms): 254 s on 32 vCPUs (AMD EPYC).", "rev-vdW-DF2 force constants of an adsorbate by finite differences in our DFT code, 6 runs (185 atoms): 1,684 to 9,364 s each on 16 vCPUs (AMD EPYC, Intel Xeon)."]}